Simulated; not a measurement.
{"fragment": "Ni(Me-amd)", "formula": "NiC4H9N2", "abbreviations": {"Me-amd": "N,N'-dimethylacetamidinate, C4H9N2"}, "face": "Ni(111)", "about": "Part of a network of reactions for the thermal atomic layer deposition of Ni on itself. The slab was cut from the crystal at rev-vdW-DF2's lattice (a = 3.497 Å), and is 6.1 Å thick, with its lowest 50% of atoms held. It's a magnet in rev-vdW-DF2, with up to 0.7 μB on an atom, and the learned potentials that proposed its structures take no spin. In rev-vdW-DF2's tests of this slab with Cl, CO and an adatom, a finer k-mesh than the energies' moved an energy of adsorption by up to 0.01 eV (0.8%), a wider cell (where the site was the same) by 0.007 eV (0.4%), and more held layers by 0.01 eV (0.6%), where the percentages are of those energies' mean size. r²SCAN+rVV10 makes the clean slab a stronger magnet than rev-vdW-DF2 does (0.81 μB an atom against 0.65), and can stand apart on it: counted from CH₄ and H₂, it puts a C atom 0.48 eV higher, against at most 0.13 on the pure metals without spin.", "method": "Plane-wave PAW DFT. rev-vdW-DF2 made the structures and vibrations, from starts that learned potentials proposed, and r²SCAN+rVV10, optB88-vdW and RPBE are single points on those structures. optB88-vdW is close kin to rev-vdW-DF2, so their agreement shows little, and RPBE has no dispersion, so it binds large fragments too weakly. A star marks what is adsorbed. Each fragment is alone in its cell on a clean face, where a film that grows is crowded and rough. Energies are electronic, with no zero-point energy unless they say so. The slab is Ni64, with its lowest 32 atoms held, in a cell of 0.85 nm² by 25 Å, with a dipole correction. Its k-mesh is 2×2 shifted for structures and 3×3 shifted for energies, which are extrapolated from a Gaussian smearing of 0.2 eV. Each energy had a search for lower electronic states. rev-vdW-DF2's also tested for a magnet, and the other methods have spin only where it found one. Free molecules and solids were relaxed in rev-vdW-DF2 too, in cells and meshes of their own, and each method has one cutoff for them and the slab. Atoms count as bonded within 1.22 times the sum of their covalent radii plus 0.1 Å, and hollows of different stacking aren't told apart. Wavenumbers are with the slab held still, so by the reduced mass the stretch of a bond to one of its atoms is too low, by up to about half where that atom is much the lighter.", "search": "The learned potential PET-MAD relaxed 112 starts, which were made by docking it at random sites. It then tried 96 changes to the lowest. Another learned potential relaxed 144 more starts. DFT relaxed 5 of the proposed structures.", "known_errors": ["Against 9 binding energies of H, O and small molecules on Ru, Rh and Ir, derived from measurements, the mean absolute error was 0.33 eV (29% of the mean size) in rev-vdW-DF2, 0.49 (43%) in r²SCAN+rVV10, 0.33 (29%) in optB88-vdW and 0.29 (25%) in RPBE. In rev-vdW-DF2, all of them were too strong. RPBE's error is mostly that of NH₃ and two alkanes, which it binds too weakly or not at all. In rev-vdW-DF2, 7 differences between them of over 0.2 eV (0.61 on average) were 25% off, and 100% had the right sign. So rev-vdW-DF2 missed our pass mark (0.2 eV and 25%, with differences under 50% off and 85% right in sign). Trends between faces are barely tested. No measured case had a halogen, a precursor or a large ligand, or was on Mo or a compound.", "In all 26 whole reactions that were checked against tabulated enthalpies (of metal halides, carbonyls and RuO₄), all four methods put the way from the gaseous precursor to the film too far uphill, by a mean 1.6 to 1.9 eV a molecule (47% to 57% of the mean size). Their spread doesn't show this error, and how it's shared among the steps is unknown.", "A random 75 early fragments were searched again, about three times as hard and from another seed. In rev-vdW-DF2 that found a state over 0.1 eV lower (3% of a mean formation energy) in 6 of them, by at most 0.8 eV. The larger ones among them had had about 50 to 65 starts on PET-MAD, where later ones have 112."], "formation_energy_eV": {"reaction": "Ni(solid) + 4 CH4(g) + 2 NH3(g) → Ni(Me-amd)* + 6.5 H2(g)", "rev-vdW-DF2": 4.16, "r²SCAN+rVV10": 4.5, "optB88-vdW": 3.94, "RPBE": 6.29, "range": "2.35 eV, 50% of their mean size (0.56 eV without RPBE)", "signs": "agree"}, "in_rev-vdW-DF2": {"bonded": "Ni to 4 Ni; N to 1 Ni (×2)", "bonds_to_the_slab_Å": {"Ni1–Ni(s)": [2.24, 2.27, 2.64, 2.67], "N6–Ni(s)": [1.94], "N12–Ni(s)": [2.02]}, "own_bonds_Å": {"C2–N6": 1.47, "N6–C7": 1.32, "C7–C8": 1.51, "Ni1–N12": 1.96, "C7–N12": 1.39, "N12–C13": 1.48}, "bader_charge_e": -0.16, "bader_charges_e": {"Ni1": 0.23, "C2": 0.31, "N6": -1.09, "C7": 0.96, "C8": 0.02, "N12": -1.04, "C13": 0.29}, "work_function_eV": {"clean": 5.33, "with_it": 3.58}, "d_band_centre_of_the_bonded_atoms_when_clean_eV": -1.46, "moment_of_the_cell_μB": {"clean": 41.45, "with_it": 41.96}, "largest_move_of_a_slab_atom_Å": 0.2, "wavenumbers_cm-1": "52 70 91 100 129 143 167 178 210 232 238 257 273 355 387 428 509 532 609 792 934 996 1007 1069 1082 1093 1105 1121 1280 1351 1368 1390 1404 1410 1422 1426 1444 1452 1513 2882 2894 2935 2953 2961 2968 2973 3000 3084", "poses_and_their_eV_above_it_on_the_structures_mesh": [["Ni to 4 Ni; N to 1 Ni (×2)", 0.0], ["Ni to 3 Ni; N to 2 Ni", 0.14], ["Ni to 3 Ni; N to 2 Ni; C to 1 Ni; N to 1 Ni", 0.33]], "structure_Å": "Ni1 0.00 0.00 1.75; C2 3.89 -1.92 2.84; H3 3.96 -2.82 2.20; H4 4.93 -1.57 3.03; H5 3.42 -2.22 3.79; N6 3.11 -0.91 2.13; C7 2.57 0.07 2.82; C8 2.94 0.35 4.26; H9 3.68 -0.35 4.63; H10 2.06 0.31 4.91; H11 3.36 1.36 4.33; N12 1.66 0.93 2.21; C13 1.36 2.19 2.93; H14 2.25 2.84 2.98; H15 0.97 2.01 3.95; H16 0.58 2.73 2.36; Ni(s) -1.83 -1.00 0.10; Ni(s) 0.62 -1.11 -0.08; Ni(s) -0.69 1.18 -0.06; Ni(s) 1.81 1.13 0.20; Ni(s) 3.08 -1.03 0.20"}, "run_times": ["a search for a fragment's poses with the learned potential PET-MAD (80 atoms): 1,035 s on 16 vCPUs (AMD EPYC).", "relaxations with a learned potential, and not DFT (80 atoms): 29 s on one shared H100.", "rev-vdW-DF2 relaxation of a slab, 6 runs (64 to 80 atoms): 78 to 821 s each on 16 vCPUs (AMD EPYC, Intel Xeon).", "rev-vdW-DF2 single point on a slab, with a search for lower electronic states, 3 runs (64 to 80 atoms): 123 to 838 s each on 16 vCPUs (AMD EPYC, Intel Xeon).", "r²SCAN+rVV10 single point on a slab, with a search for lower electronic states, 2 runs (64 to 80 atoms): 859 to 948 s each on 16 vCPUs (AMD EPYC, Intel Xeon).", "optB88-vdW single point on a slab, with a search for lower electronic states, 2 runs (64 to 80 atoms): 223 to 463 s each on 16 vCPUs (Intel Xeon).", "RPBE single point on a slab, with a search for lower electronic states, 2 runs (64 to 80 atoms): 157 to 187 s each on 16 vCPUs (AMD EPYC, Intel Xeon).", "rev-vdW-DF2 force constants of an adsorbate by finite differences in the DFT code, 3 runs (80 atoms): 825 to 1,192 s each on 16 vCPUs (AMD EPYC, Intel Xeon)."]}